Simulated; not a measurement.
{"formula": "Mn2Ir9Zn", "space_group": "P4/mmm", "property": "magnetic ground state among collinear orders", "method": {"name": "r²SCAN", "program": "dft", "known_error": "On metals of V to Ni other than oxides and halides in our tests, it told rightly whether a magnet has a net moment or is an antiferromagnet in 82 of 96, made strong magnets' net moments 14% too large on average, and gave moments to 13 of 22 that have no magnetic order. Its competing phases and elements may have used any of our builds. Put on one zero, their energies agreed within 0.13 meV per atom in nine of ten, but about one magnetic run in fifty ended in another state."}, "notes": ["The moments are spins alone, and a site's is that within a sphere whose radius is about 0.4 of its atom's shortest bond.", "The values with spin–orbit coupling rest on a further run, with no atom moved and the spins started along c. All the others leave it out.", "Plain r²SCAN's moments in the antiferromagnetic metals that we tested were about right where the measured ones are large, but 1 to 2 μB too high where those are about 2 μB or less. Plain r²SCAN also gives moments, small or large, to many metals that have no magnetic order."], "caution": "Some of these results are doubtful; see the notes after them.", "structure": {"cell": {"a": 3.829, "c": 11.428}, "sites": [["Mn", "2g", 0, 0, 0.3315], ["Ir", "1c", 0.5, 0.5, 0], ["Ir", "2e", 0, 0.5, 0.5], ["Ir", "2h", 0.5, 0.5, 0.3346], ["Ir", "4i", 0, 0.5, 0.1695], ["Zn", "1a", 0, 0, 0]], "relaxed_in": "r²SCAN", "starting_structure": "a calculated one from the Alexandria database"}, "values": {"magnetic_order": "antiferromagnetic", "kind_of_order_is_decided_in_this_method": true, "net_moment_μB_per_formula_unit": 0.0, "site_moments_μB": {"Mn": [3.32, -3.32]}, "with_spin_orbit": {"sizes_of_spin_moments_μB": {"Mn": 3.32}}, "without_it_on_the_same_k_points": {"sizes_of_spin_moments_μB": {"Mn": 3.33}}, "list_of_orders": [{"order": "the ground state's order (spins opposed in 2/5 of the Mn–Mn pairs at 3.82 Å and none at 7.62 Å)", "energy_meV_per_magnetic_atom": -59}, {"order": "spins opposed in 1/5 of the Mn–Mn pairs at 3.82 Å and all at 7.62 Å", "energy_meV_per_magnetic_atom": -56}, {"order": "spins opposed in 2/5 of the Mn–Mn pairs at 3.82 Å and all at 7.62 Å", "energy_meV_per_magnetic_atom": -50}, {"order": "spins opposed in 1/5 of the Mn–Mn pairs at 3.82 Å and none at 7.62 Å", "energy_meV_per_magnetic_atom": -43}, {"order": "parallel spins", "energy_meV_per_magnetic_atom": 0}, {"order": "spins opposed in all of the Mn–Mn pairs at 3.82 Å and all at 7.62 Å", "energy_meV_per_magnetic_atom": 79}]}, "ground_state": {"method": "r²SCAN", "program": "dft", "energy_above_hull_meV_per_atom": 78}, "notes_on_the_results": {"notes": ["By their coarse meshes of k-points, the list's energies can be several meV off.", "Spins are opposed in half of the Mn–Mn pairs at 3.83 Å and in none at 3.85 Å. The spins form alternating (100) layers, 3.8 Å apart.", "This is the lowest state found from 12 collinear starts. The list's distances and energies, per Mn, are from rougher runs with fewer k-points, on the structure relaxed from parallel spins. With the two compared states relaxed and with the full k-points, this state lies 56 meV per Mn below parallel spins. The list leaves out further states, from −7.3 up.", "In its magnetic order, a distortion strains the crystal by up to 0.3%, which is averaged out in the structure that is given."]}}